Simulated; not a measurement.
{"material": "amorphous Ta₀.₈Zr₀.₂O₂.₄ on Ga₂AsP", "family": "amorphous insulators on silicon, germanium and other cubic channels", "design": {"channel": "Ga2AsP", "host": "Ta", "guest": "Zr", "share": 0.2, "nitrogen": 0}, "what": "one periodic stack of amorphous Ta₀.₈Zr₀.₂O₂.₄ and Ga₂AsP(001), with two interfaces", "formula": "Ga48Ta28Zr7As20O96P20", "method": "A stack is periodic, with two abrupt interfaces on Ga₂AsP(001), and has no native oxide, interlayer, hydrogen or fixed charge. Both of the channel's faces end in Ga. The insulator has just enough extra anions to take the electrons of the faces' cut bonds. The channel is an unstrained, ordered cell of eight atoms, and not a random alloy. The insulator was melted and quenched between the faces by the learned potential PET-MAD, with every mass set to 25 u, under restraints that keep the channel whole, its back bonds free of anions, the anions apart and the film unpolarised. Then r²SCAN relaxed it for up to about eight steps at one k-point, with the channel's inner planes held, and lined up the two sides by the potentials at their atoms. The insulator's edges are medians over 6 cells of the glass alone, which PET-MAD quenched and r²SCAN relaxed. They are from PBE0 with 1/ε∞ of exact exchange, in one snapshot of PET-MAD's zero-point and 300 K vibrations. The channel's edges are HSE06's at r²SCAN's lattice, with the valence edge raised as spin–orbit coupling raises r²SCAN's. The code is our DFT code, but for the channel's lattice and spin–orbit shift and the glass's ε∞, which are VASP's.", "check_against_measurements": {"summary": "This method failed its check, against internal photoemission from one group on 12 channels and photoemission from seven groups on silicon. Between channels, a change in the insulator's conduction edge over the channel's valence edge was 0.68 eV off (root mean square), where 0.5 was allowed and predicting no change gives 0.70. A change of insulator was 0.69 eV off for electrons, against 0.64, and 0.87 for holes, against 0.92. Without silica, both were about twice as far off as predicting no change. Against internal photoemission, the conduction edges of insulators other than silica lay 0.5 eV too low on silicon, on average, and 0.5 eV too high on germanium. Barriers for holes were 0.7 eV too high on average, and Al₂O₃'s and HfO₂'s on silicon 0.9 to 2.3 eV too high. Nine of the alloy channels weren't compared, SiGe among them. The channel's gap, which the barrier for electrons subtracts, is unchecked, as are the density, the permittivity and the bonds.", "properties": {}}, "caveats": ["The potential feels no long-range field, and it sets where the ions near the interface end up, and so the interface's dipole. Melting eight pairs again in r²SCAN moved their mean barriers by up to 0.7 eV, and the standard errors leave that out.", "A stack has a gap if r²SCAN gives it over 0.3 eV at its one k-point. The others are averaged in, and the mean is unsound if they are the majority.", "By our own rule, a cell is partly crystallised if its cations' strongest Bragg peak is over half a perfect crystal's. Glassy ones have 0.15 to 0.4 of it, and some lie between.", "The hybrid's gaps of these glasses can miss those of real films by about 2 eV either way. Silica's is 9.9 eV against a measured 8.9 (Afanas'ev and Stesmans, 2000)."], "this_stack": {"electron_barrier_ev": 0.987, "hole_barrier_ev": 2.761, "r2scan_gap_at_one_k_point_ev": 2.157}, "mean_of_all_stacks": {"electron_barrier_ev": 0.809, "hole_barrier_ev": 2.939, "percent_with_a_gap": 100.0}, "partly_crystallised": false, "strongest_bragg_peak_of_the_cations": 0.202, "mean_atom_of_the_channel_faces": {"bonds_to_insulator_anions": 2.188, "bonds_to_insulator_cations": 0.0, "bonds_along_the_face": 0.0, "share_with_under_four_bonds": 0.0}, "largest_force_left_ev_angstrom": 0.438, "quench_ps": 13.8, "structure_from_learned_potential": {"lattice_angstrom": [[11.115, 0.0, 0.0], [0.0, 11.115, 0.0], [0.0, 0.0, 31.808]], "sites_fractional": [["Ga", 0.0226, 0.0248, 0.4353], ["Ga", 0.2651, 0.2675, 0.4346], ["Ga", 0.0215, 0.5225, 0.4328], ["Ga", 0.2371, 0.7483, 0.4398], ["Ga", 0.5307, 0.023, 0.435], ["Ga", 0.7265, 0.24, 0.4434], ["Ga", 0.477, 0.4639, 0.4348], ["Ga", 0.7752, 0.7819, 0.4268], ["P", 0.1308, 0.3829, 0.3929], ["As", 0.3816, 0.1282, 0.3928], ["P", 0.1353, 0.8855, 0.3947], ["As", 0.3763, 0.6284, 0.3967], ["P", 0.6245, 0.3683, 0.3936], ["As", 0.8789, 0.1424, 0.3962], ["P", 0.628, 0.883, 0.3903], ["As", 0.8753, 0.6244, 0.3903], ["Ga", 0.008, 0.2565, 0.3501], ["Ga", 0.2525, 0.0051, 0.3496], ["Ga", 0.0096, 0.756, 0.3499], ["Ga", 0.2501, 0.5078, 0.3496], ["Ga", 0.5068, 0.2496, 0.3485], ["Ga", 0.7553, 0.0096, 0.3499], ["Ga", 0.5047, 0.7502, 0.3503], ["Ga", 0.7414, 0.4969, 0.3496], ["P", 0.125, 0.125, 0.3058], ["As", 0.375, 0.375, 0.3058], ["P", 0.125, 0.625, 0.3058], ["As", 0.375, 0.875, 0.3058], ["P", 0.625, 0.125, 0.3058], ["As", 0.875, 0.375, 0.3058], ["P", 0.625, 0.625, 0.3058], ["As", 0.875, 0.875, 0.3058], ["Ga", 0.0044, 0.0, 0.2621], ["Ga", 0.2456, 0.25, 0.2621], ["Ga", 0.0044, 0.5, 0.2621], ["Ga", 0.2456, 0.75, 0.2621], ["Ga", 0.5044, 0.0, 0.2621], ["Ga", 0.7456, 0.25, 0.2621], ["Ga", 0.5044, 0.5, 0.2621], ["Ga", 0.7456, 0.75, 0.2621], ["P", 0.125, 0.375, 0.2184], ["As", 0.375, 0.125, 0.2184], ["P", 0.125, 0.875, 0.2184], ["As", 0.375, 0.625, 0.2184], ["P", 0.625, 0.375, 0.2184], ["As", 0.875, 0.125, 0.2184], ["P", 0.625, 0.875, 0.2184], ["As", 0.875, 0.625, 0.2184], ["Ga", 0.0044, 0.25, 0.1747], ["Ga", 0.2456, 0.0, 0.1747], ["Ga", 0.0044, 0.75, 0.1747], ["Ga", 0.2456, 0.5, 0.1747], ["Ga", 0.5044, 0.25, 0.1747], ["Ga", 0.7456, 0.0, 0.1747], ["Ga", 0.5044, 0.75, 0.1747], ["Ga", 0.7456, 0.5, 0.1747], ["P", 0.125, 0.125, 0.131], ["As", 0.375, 0.375, 0.131], ["P", 0.125, 0.625, 0.131], ["As", 0.375, 0.875, 0.131], ["P", 0.625, 0.125, 0.131], ["As", 0.875, 0.375, 0.131], ["P", 0.625, 0.625, 0.131], ["As", 0.875, 0.875, 0.131], ["Ga", 0.0055, 0.0007, 0.0864], ["Ga", 0.2477, 0.2509, 0.0858], ["Ga", 0.0049, 0.5008, 0.0873], ["Ga", 0.2529, 0.7456, 0.0875], ["Ga", 0.5067, 0.9962, 0.0864], ["Ga", 0.7524, 0.2434, 0.0874], ["Ga", 0.5009, 0.5008, 0.0871], ["Ga", 0.7457, 0.754, 0.0862], ["P", 0.1275, 0.3808, 0.045], ["As", 0.3833, 0.1246, 0.0389], ["P", 0.1429, 0.8839, 0.0449], ["As", 0.3771, 0.6235, 0.0421], ["P", 0.6261, 0.3651, 0.0441], ["As", 0.8806, 0.1261, 0.0407], ["P", 0.636, 0.8867, 0.0437], ["As", 0.8841, 0.6328, 0.0419], ["Ga", 0.0204, 0.25, 0.9985], ["Ga", 0.2452, 0.0167, 0.9936], ["Ga", 0.0453, 0.7488, 0.002], ["Ga", 0.244, 0.5019, 0.995], ["Ga", 0.5461, 0.215, 0.9981], ["Ga", 0.7746, 0.0018, 0.9888], ["Ga", 0.5206, 0.7501, 0.0048], ["Ga", 0.7307, 0.5066, 0.0068], ["O", 0.1096, 0.0992, 0.6692], ["O", 0.6782, 0.7287, 0.7042], ["O", 0.374, 0.3639, 0.4629], ["Ta", 0.9906, 0.1082, 0.6213], ["O", 0.5947, 0.3048, 0.7666], ["O", 0.0849, 0.0762, 0.576], ["O", 0.817, 0.3955, 0.5785], ["O", 0.9915, 0.7733, 0.5294], ["Zr", 0.4792, 0.2185, 0.8062], ["O", 0.7242, 0.542, 0.635], ["O", 0.6857, 0.7087, 0.8079], ["O", 0.7404, 0.532, 0.753], ["Ta", 0.7712, 0.6935, 0.9441], ["O", 0.0957, 0.1716, 0.8912], ["Zr", 0.8007, 0.7142, 0.7563], ["O", 0.9551, 0.4973, 0.4848], ["O", 0.4794, 0.5478, 0.6219], ["O", 0.1363, 0.6259, 0.9772], ["O", 0.2602, 0.0001, 0.5256], ["O", 0.5242, 0.54, 0.8019], ["O", 0.5427, 0.5308, 0.6993], ["O", 0.2912, 0.9189, 0.856], ["O", 0.5178, 0.9744, 0.5586], ["O", 0.1408, 0.3838, 0.7114], ["O", 0.6951, 0.7186, 0.8948], ["Zr", 0.1148, 0.6944, 0.7989], ["O", 0.9182, 0.7527, 0.702], ["Ta", 0.3088, 0.6704, 0.6172], ["O", 0.0495, 0.8379, 0.9468], ["O", 0.1455, 0.857, 0.6902], ["O", 0.9072, 0.7076, 0.6148], ["Ta", 0.2335, 0.3997, 0.7612], ["O", 0.3718, 0.4888, 0.9551], ["O", 0.5157, 0.2475, 0.8653], ["O", 0.5449, 0.3363, 0.6432], ["O", 0.2014, 0.3412, 0.9653], ["O", 0.2709, 0.2397, 0.5298], ["O", 0.7439, 0.2642, 0.9004], ["Ta", 0.2966, 0.4066, 0.543], ["Ta", 0.2729, 0.9833, 0.8029], ["O", 0.0105, 0.5039, 0.6484], ["Ta", 0.589, 0.4708, 0.7548], ["O", 0.969, 0.3298, 0.9482], ["O", 0.4492, 0.9282, 0.4726], ["Ta", 0.5995, 0.6349, 0.851], ["O", 0.2469, 0.9676, 0.9382], ["O", 0.5834, 0.5516, 0.4685], ["O", 0.1189, 0.509, 0.9032], ["Zr", 0.1211, 0.6319, 0.521], ["O", 0.8975, 0.1442, 0.8123], ["Ta", 0.8918, 0.5415, 0.6105], ["O", 0.4796, 0.7498, 0.8665], ["O", 0.7545, 0.7578, 0.488], ["Ta", 0.4203, 0.4262, 0.6671], ["O", 0.0212, 0.2746, 0.6329], ["Ta", 0.1032, 0.6767, 0.9139], ["O", 0.6806, 0.5622, 0.5536], ["O", 0.6303, 0.7842, 0.6178], ["O", 0.4334, 0.0487, 0.8016], ["Ta", 0.1486, 0.1277, 0.5202], ["O", 0.498, 0.7384, 0.5253], ["O", 0.1532, 0.7236, 0.6261], ["Ta", 0.8908, 0.8871, 0.5076], ["O", 0.0704, 0.7188, 0.8576], ["Ta", 0.2298, 0.0007, 0.6891], ["O", 0.2194, 0.5519, 0.7835], ["Ta", 0.3867, 0.8828, 0.5237], ["O", 0.1935, 0.4744, 0.5027], ["Ta", 0.1467, 0.3808, 0.6501], ["O", 0.1541, 0.1524, 0.4593], ["O", 0.2822, 0.3414, 0.8854], ["Zr", 0.6121, 0.409, 0.5893], ["Ta", 0.0071, 0.7933, 0.657], ["O", 0.9723, 0.3505, 0.8664], ["Ta", 0.0531, 0.007, 0.9274], ["O", 0.2708, 0.5288, 0.654], ["O", 0.8389, 0.8858, 0.7903], ["O", 0.9264, 0.6514, 0.927], ["O", 0.2627, 0.7678, 0.4985], ["O", 0.2604, 0.7319, 0.9106], ["Ta", 0.1225, 0.3424, 0.9153], ["O", 0.4833, 0.0019, 0.9023], ["O", 0.6193, 0.0349, 0.6287], ["Zr", 0.6038, 0.1296, 0.905], ["O", 0.2721, 0.5946, 0.5639], ["O", 0.6424, 0.6421, 0.985], ["Ta", 0.4245, 0.3919, 0.9123], ["O", 0.0076, 0.0138, 0.4965], ["O", 0.9553, 0.9445, 0.6404], ["O", 0.1075, 0.111, 0.9765], ["O", 0.4631, 0.4184, 0.5515], ["O", 0.458, 0.8117, 0.9566], ["O", 0.3537, 0.8185, 0.5839], ["O", 0.8889, 0.891, 0.4468], ["Ta", 0.8506, 0.9912, 0.8343], ["O", 0.8336, 0.1253, 0.5998], ["O", 0.7114, 0.0279, 0.8625], ["O", 0.3822, 0.4126, 0.7283], ["O", 0.6499, 0.1033, 0.9694], ["O", 0.0951, 0.3253, 0.7926], ["Ta", 0.3878, 0.8566, 0.9054], ["O", 0.0223, 0.2629, 0.5282], ["Ta", 0.6757, 0.077, 0.577], ["O", 0.7936, 0.3127, 0.4905], ["O", 0.2023, 0.8414, 0.7805], ["O", 0.7465, 0.5012, 0.8641], ["O", 0.2756, 0.0467, 0.7416], ["O", 0.3018, 0.3025, 0.6584], ["Zr", 0.4887, 0.9039, 0.6204], ["O", 0.4321, 0.7444, 0.6563], ["O", 0.2028, 0.387, 0.5912], ["O", 0.9909, 0.5315, 0.5603], ["O", 0.7859, 0.8459, 0.9658], ["Ta", 0.6064, 0.663, 0.6572], ["O", 0.7721, 0.4908, 0.9501], ["O", 0.9809, 0.9646, 0.8705], ["Ta", 0.9082, 0.3812, 0.5254], ["O", 0.6292, 0.2324, 0.5668], ["O", 0.6366, 0.1169, 0.4622], ["Ta", 0.8276, 0.4018, 0.9007], ["O", 0.3277, 0.2968, 0.7962], ["O", 0.5061, 0.2682, 0.9445], ["Ta", 0.0407, 0.2171, 0.8319], ["O", 0.9036, 0.0412, 0.9468], ["O", 0.1067, 0.6521, 0.4554], ["O", 0.9611, 0.6589, 0.7759], ["O", 0.3623, 0.9954, 0.6537], ["O", 0.515, 0.5029, 0.8838], ["O", 0.7772, 0.9642, 0.5415], ["Ta", 0.6301, 0.654, 0.5101], ["O", 0.1497, 0.0946, 0.8142]]}, "structure_after_r2scan": {"lattice_angstrom": [[11.115, 0.0, 0.0], [0.0, 11.115, 0.0], [0.0, 0.0, 31.808]], "sites_fractional": [["Ga", 0.0137, 0.0161, 0.435], ["Ga", 0.2591, 0.2615, 0.4357], ["Ga", 0.0155, 0.5173, 0.4326], ["Ga", 0.2327, 0.7433, 0.4396], ["Ga", 0.5261, 0.0201, 0.4361], ["Ga", 0.7214, 0.2368, 0.4425], ["Ga", 0.4703, 0.4571, 0.4353], ["Ga", 0.7697, 0.7772, 0.4266], ["P", 0.1274, 0.3787, 0.3933], ["As", 0.3785, 0.1257, 0.3933], ["P", 0.1319, 0.882, 0.3946], ["As", 0.3733, 0.6244, 0.3971], ["P", 0.6196, 0.3657, 0.3934], ["As", 0.8751, 0.1393, 0.3962], ["P", 0.6229, 0.8805, 0.3907], ["As", 0.8711, 0.621, 0.3901], ["Ga", 0.0055, 0.2531, 0.3499], ["Ga", 0.2497, 0.0028, 0.3496], ["Ga", 0.0074, 0.7531, 0.3499], ["Ga", 0.2471, 0.5047, 0.3498], ["Ga", 0.5036, 0.2464, 0.3484], ["Ga", 0.7518, 0.0069, 0.35], ["Ga", 0.5022, 0.7472, 0.3503], ["Ga", 0.738, 0.4942, 0.3493], ["P", 0.125, 0.125, 0.3058], ["As", 0.375, 0.375, 0.3058], ["P", 0.125, 0.625, 0.3058], ["As", 0.375, 0.875, 0.3058], ["P", 0.625, 0.125, 0.3058], ["As", 0.875, 0.375, 0.3058], ["P", 0.625, 0.625, 0.3058], ["As", 0.875, 0.875, 0.3058], ["Ga", 0.0044, 0.0, 0.2621], ["Ga", 0.2456, 0.25, 0.2621], ["Ga", 0.0044, 0.5, 0.2621], ["Ga", 0.2456, 0.75, 0.2621], ["Ga", 0.5044, 0.0, 0.2621], ["Ga", 0.7456, 0.25, 0.2621], ["Ga", 0.5044, 0.5, 0.2621], ["Ga", 0.7456, 0.75, 0.2621], ["P", 0.125, 0.375, 0.2184], ["As", 0.375, 0.125, 0.2184], ["P", 0.125, 0.875, 0.2184], ["As", 0.375, 0.625, 0.2184], ["P", 0.625, 0.375, 0.2184], ["As", 0.875, 0.125, 0.2184], ["P", 0.625, 0.875, 0.2184], ["As", 0.875, 0.625, 0.2184], ["Ga", 0.0044, 0.25, 0.1747], ["Ga", 0.2456, 0.0, 0.1747], ["Ga", 0.0044, 0.75, 0.1747], ["Ga", 0.2456, 0.5, 0.1747], ["Ga", 0.5044, 0.25, 0.1747], ["Ga", 0.7456, 0.0, 0.1747], ["Ga", 0.5044, 0.75, 0.1747], ["Ga", 0.7456, 0.5, 0.1747], ["P", 0.125, 0.125, 0.131], ["As", 0.375, 0.375, 0.131], ["P", 0.125, 0.625, 0.131], ["As", 0.375, 0.875, 0.131], ["P", 0.625, 0.125, 0.131], ["As", 0.875, 0.375, 0.131], ["P", 0.625, 0.625, 0.131], ["As", 0.875, 0.875, 0.131], ["Ga", 0.0016, 0.002, 0.0855], ["Ga", 0.2458, 0.2505, 0.086], ["Ga", 0.0112, 0.4937, 0.089], ["Ga", 0.2457, 0.7498, 0.0867], ["Ga", 0.5, 0.0011, 0.0871], ["Ga", 0.7527, 0.2419, 0.0866], ["Ga", 0.5031, 0.4988, 0.0875], ["Ga", 0.7435, 0.7529, 0.0877], ["P", 0.1279, 0.3783, 0.0425], ["As", 0.3628, 0.1159, 0.0398], ["P", 0.1173, 0.868, 0.0416], ["As", 0.378, 0.6261, 0.0439], ["P", 0.6178, 0.3577, 0.0438], ["As", 0.8793, 0.1259, 0.0385], ["P", 0.6286, 0.8848, 0.0457], ["As", 0.8712, 0.6105, 0.0477], ["Ga", 0.0272, 0.2427, 0.9932], ["Ga", 0.2248, 0.9953, 0.9941], ["Ga", 0.0138, 0.7118, 0.0042], ["Ga", 0.2455, 0.5116, 0.9989], ["Ga", 0.5212, 0.2123, 0.0002], ["Ga", 0.7468, 0.0001, 0.9925], ["Ga", 0.5237, 0.7428, 0.0057], ["Ga", 0.7331, 0.4884, 0.0054], ["O", 0.1044, 0.0865, 0.6679], ["O", 0.6647, 0.7215, 0.704], ["O", 0.3683, 0.3575, 0.4646], ["Ta", 0.9788, 0.0976, 0.6219], ["O", 0.5905, 0.2909, 0.769], ["O", 0.067, 0.0665, 0.5752], ["O", 0.8104, 0.3869, 0.5787], ["O", 0.9827, 0.7647, 0.5287], ["Zr", 0.4902, 0.1869, 0.8085], ["O", 0.7175, 0.5333, 0.6352], ["O", 0.6797, 0.6963, 0.8086], ["O", 0.7247, 0.522, 0.7525], ["Ta", 0.761, 0.6929, 0.9472], ["O", 0.0729, 0.1597, 0.8888], ["Zr", 0.7838, 0.7052, 0.7563], ["O", 0.9554, 0.4985, 0.4864], ["O", 0.4736, 0.5358, 0.6208], ["O", 0.1417, 0.6336, 0.9794], ["O", 0.2498, 0.9913, 0.5276], ["O", 0.5156, 0.528, 0.802], ["O", 0.5331, 0.5227, 0.6989], ["O", 0.2918, 0.9184, 0.8612], ["O", 0.507, 0.9659, 0.5597], ["O", 0.1434, 0.3578, 0.7115], ["O", 0.7009, 0.6969, 0.8942], ["Zr", 0.1082, 0.6711, 0.7995], ["O", 0.9047, 0.7337, 0.701], ["Ta", 0.3003, 0.6593, 0.6169], ["O", 0.0565, 0.8613, 0.9278], ["O", 0.1296, 0.8449, 0.6942], ["O", 0.9031, 0.6954, 0.6144], ["Ta", 0.2356, 0.3721, 0.7619], ["O", 0.3407, 0.4656, 0.9543], ["O", 0.4772, 0.2382, 0.8687], ["O", 0.5435, 0.327, 0.6426], ["O", 0.1721, 0.2934, 0.9598], ["O", 0.2611, 0.2304, 0.5305], ["O", 0.7292, 0.2482, 0.9015], ["Ta", 0.2889, 0.3971, 0.542], ["Ta", 0.2632, 0.9638, 0.8065], ["O", 0.0067, 0.491, 0.6495], ["Ta", 0.5748, 0.4549, 0.7549], ["O", 0.9485, 0.3178, 0.9452], ["O", 0.4399, 0.9291, 0.474], ["Ta", 0.5932, 0.6209, 0.8515], ["O", 0.3047, 0.9396, 0.9489], ["O", 0.5773, 0.546, 0.4682], ["O", 0.0869, 0.5094, 0.9105], ["Zr", 0.1096, 0.6212, 0.5194], ["O", 0.8811, 0.1465, 0.7984], ["Ta", 0.8873, 0.5296, 0.6117], ["O", 0.4789, 0.7344, 0.8647], ["O", 0.7487, 0.7519, 0.4877], ["Ta", 0.4166, 0.4145, 0.6662], ["O", 0.0135, 0.2636, 0.633], ["Ta", 0.1047, 0.6848, 0.9156], ["O", 0.6724, 0.5541, 0.5531], ["O", 0.6206, 0.7761, 0.6178], ["O", 0.4216, 0.0257, 0.7993], ["Ta", 0.1381, 0.1187, 0.5201], ["O", 0.4919, 0.7333, 0.5243], ["O", 0.1479, 0.7144, 0.6286], ["Ta", 0.8819, 0.8795, 0.5075], ["O", 0.063, 0.6951, 0.8583], ["Ta", 0.2167, 0.987, 0.692], ["O", 0.2084, 0.5238, 0.7841], ["Ta", 0.3769, 0.8748, 0.5238], ["O", 0.1869, 0.4658, 0.5018], ["Ta", 0.1432, 0.3664, 0.6498], ["O", 0.1486, 0.1446, 0.4596], ["O", 0.2547, 0.3495, 0.8801], ["Zr", 0.6058, 0.4, 0.5881], ["Ta", 0.997, 0.7819, 0.6581], ["O", 0.9577, 0.3359, 0.8634], ["Ta", 0.0011, 0.0184, 0.9215], ["O", 0.2657, 0.5157, 0.6542], ["O", 0.7926, 0.8941, 0.7812], ["O", 0.9331, 0.6801, 0.9474], ["O", 0.256, 0.7603, 0.4985], ["O", 0.2642, 0.7173, 0.9099], ["Ta", 0.1023, 0.3402, 0.9107], ["O", 0.5119, 0.9746, 0.8999], ["O", 0.6061, 0.0267, 0.6294], ["Zr", 0.5839, 0.1325, 0.9074], ["O", 0.2605, 0.5843, 0.5639], ["O", 0.649, 0.6324, 0.9906], ["Ta", 0.4018, 0.3796, 0.9092], ["O", 0.0001, 0.0065, 0.4959], ["O", 0.9448, 0.9335, 0.6421], ["O", 0.0871, 0.0785, 0.9712], ["O", 0.4553, 0.4076, 0.5512], ["O", 0.4862, 0.7732, 0.9517], ["O", 0.3457, 0.8078, 0.5844], ["O", 0.8822, 0.8871, 0.4466], ["Ta", 0.7968, 0.0126, 0.8208], ["O", 0.8206, 0.1135, 0.602], ["O", 0.6523, 0.0836, 0.8385], ["O", 0.3841, 0.3956, 0.728], ["O", 0.624, 0.1025, 0.9726], ["O", 0.098, 0.2977, 0.7933], ["Ta", 0.3956, 0.8481, 0.9097], ["O", 0.0131, 0.2559, 0.5271], ["Ta", 0.6638, 0.0661, 0.5774], ["O", 0.7874, 0.3158, 0.4889], ["O", 0.2096, 0.8137, 0.786], ["O", 0.7333, 0.4807, 0.8632], ["O", 0.2464, 0.0341, 0.7456], ["O", 0.2996, 0.2898, 0.6569], ["Zr", 0.4783, 0.8943, 0.6219], ["O", 0.4245, 0.7302, 0.6562], ["O", 0.1957, 0.3756, 0.5909], ["O", 0.9853, 0.5203, 0.5615], ["O", 0.754, 0.8479, 0.9654], ["Ta", 0.5983, 0.6525, 0.6567], ["O", 0.7736, 0.4895, 0.9479], ["O", 0.9064, 0.9897, 0.8643], ["Ta", 0.9017, 0.3766, 0.5252], ["O", 0.6221, 0.2221, 0.5664], ["O", 0.6335, 0.1138, 0.4628], ["Ta", 0.8169, 0.385, 0.8998], ["O", 0.3362, 0.2689, 0.7938], ["O", 0.4828, 0.2613, 0.9455], ["Ta", 0.0218, 0.1933, 0.828], ["O", 0.8575, 0.0446, 0.9457], ["O", 0.1022, 0.6473, 0.4543], ["O", 0.9495, 0.6652, 0.7773], ["O", 0.3558, 0.9755, 0.6596], ["O", 0.4998, 0.4918, 0.8856], ["O", 0.7685, 0.9563, 0.5417], ["Ta", 0.6237, 0.6475, 0.5096], ["O", 0.125, 0.0626, 0.8168]]}, "definitions": "The barrier for holes is the channel's valence edge less the insulator's, and that for electrons is the insulator's conduction edge less the channel's. By our own rule, the glass's valence edge passes over one filled level for every 20 anions, which in oxides usually puts it 0.2 to 0.7 eV under the highest, and with nitrogen can put it further. Its conduction edge passes over up to as many empty levels that are spread over fewer than ten atoms.", "run_times": ["r²SCAN and HSE06 on the channel's crystal in our DFT code (8 atoms): 49 s on 16 vCPUs (AMD EPYC).", "melt, quench and vibrations of the glass with PET-MAD, 6 runs (102 atoms): 1,715 to 2,335 s each on 4 vCPUs (AMD EPYC).", "r²SCAN relaxation of the glass in our DFT code, 6 runs (102 atoms): 155 to 706 s each on 16 vCPUs (AMD EPYC, Intel Xeon).", "levels of the glass in our DFT code, once with HSE06 and twice with dielectric-dependent PBE0, 6 runs (102 atoms): 249 to 494 s each on 16 vCPUs (AMD EPYC, Intel Xeon).", "melt and quench of the insulator on the channel with PET-MAD, 10 runs (219 atoms): 497 to 1,526 s each on 16 vCPUs (AMD EPYC, Intel Xeon).", "r²SCAN relaxation of the stack in our DFT code, 10 runs (219 atoms): 157 to 422 s each on 16 vCPUs (AMD EPYC, Intel Xeon)."]}